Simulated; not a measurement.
{"step": "Mo(NH)Br* → MoBr* + NH*", "face": "β-Mo₂N(001)", "about": "Part of a network of reactions for the thermal atomic layer deposition of Mo2N on itself. The slab was cut from the crystal at rev-vdW-DF2's lattice (a = 4.244, c = 7.987 Å), and is 10.3 Å thick, with its lowest 67% of atoms held and Mo and N outermost. In rev-vdW-DF2 it had the lowest surface energy of 12 endings with the film's own formula, of 8 low-index faces that aren't polar, each in its smallest cell. In rev-vdW-DF2's tests of this slab with Cl, CO and an adatom, a finer k-mesh than the energies' moved an energy of adsorption by up to 0.03 eV (1.3%), a wider cell (where the site was the same) by 0.01 eV (0.4%), and more held layers by 0.01 eV (0.6%), where the percentages are of those energies' mean size. In rev-vdW-DF2 3.5% of the bulk crystal's phonon modes are imaginary, down to 125i cm⁻¹, so it may distort, though this slab didn't. By that functional's static energies this ending would take up more N wherever the film is stable, so a lone fragment here binds to a face that would probably be partly covered. Vibrations are taken on a rigid slab, so by the reduced mass the stretch of a bond to one of its N, other than H's, can be a quarter or more too low. The film is taken to be this form of the crystal, though it may grow in another, or be amorphous.", "method": "Plane-wave PAW DFT in our DFT code. rev-vdW-DF2 made the structures and vibrations, from starts that learned potentials proposed, and r²SCAN+rVV10, optB88-vdW and RPBE are single points on those structures. optB88-vdW is close kin to rev-vdW-DF2, so their agreement shows little, and RPBE has no dispersion, so it binds large fragments too weakly. A star marks what is adsorbed. Each fragment is alone in its cell on a clean face, where a film that grows is crowded and rough. Energies are electronic, with no zero-point energy unless they say so. The slab is Mo72N36, with its lowest 72 atoms held, in a cell of 1.08 nm² by 27.5 Å, with a dipole correction. Its k-mesh is 2×2 shifted for structures and 3×3 shifted for energies, which are extrapolated from a Gaussian smearing of 0.2 eV. Each energy had a search for lower electronic states. rev-vdW-DF2's also tested for a magnet, and the other methods have spin only where it found one. Wavenumbers are with the slab held still, so by the reduced mass the stretch of a bond to one of its atoms is too low, by up to about half where that atom is much the lighter. Reactants and products are each at their lowest found, and apart, from runs that aren't among those timed here. Atoms count as bonded within 1.22 times the sum of their covalent radii plus 0.1 Å, and hollows of different stacking aren't told apart.", "search": "The learned potential PET-MAD began 18 scans and 40 guesses with the bonds half made, and refined the lowest, which it also tried at 24 other places. Another learned potential climbed from 32 copies of the lowest tops. DFT tried 1 of the lowest paths, and a lower one may exist. Moves between sites and conformers are taken to be faster than the step. One calculator jumped between all these structures, which is the likely cause of any warning on its trajectory's energy.", "known_errors": ["Against 15 barriers of small molecules on Ru, Rh, Ir and NiAl, derived from measurements (three are those of functionals that match molecular beams, one of them RPBE), the mean absolute error was 0.41 eV (46% of the mean size) in rev-vdW-DF2, 0.50 (55%) in r²SCAN+rVV10, 0.35 (39%) in optB88-vdW and 0.16 (18%) in RPBE. On average rev-vdW-DF2 put the 7 from the gas 0.56 eV (77%) too low, the 5 splittings on the surface 0.29 eV (31%) too low and the 3 recombinations 0.28 eV (22%) too high. In rev-vdW-DF2, 29 differences between them of over 0.2 eV (0.87 on average) were 58% off, and 86% had the right sign. So rev-vdW-DF2 missed our pass mark (0.2 eV and 25%, with differences under 50% off and 85% right in sign). RPBE met it. Trends between faces are barely tested. No measured case had a halogen, a precursor or a large ligand, or was on Mo or a silicide.", "In all 26 whole reactions that were checked against tabulated enthalpies (of metal halides, carbonyls and RuO₄), all four methods put the way from the gaseous precursor to the film too far uphill, by a mean 1.6 to 1.9 eV a molecule (47% to 57% of the mean size). Their spread doesn't show this error, and how it's shared among the steps is unknown.", "A random 162 steps were searched again on PET-MAD alone, about three times as hard and from another seed. In rev-vdW-DF2 its top was over 0.1 eV lower (about 14% of a typical barrier) in 24, and that much higher in 11. Only 10 of the lower ones were converged saddles that lead to the products, and those were at most 0.5 eV lower.", "As a test of the program alone, VASP made r²SCAN+rVV10 single points on the same structures for 1099 steps of smaller fragments without spin. Its barriers differed from our DFT code's by a mean 0.004 eV (0.6% of their mean size), and by at most 0.03."], "outcome": "The top is a saddle that was converged on DFT's forces, with a negative curvature along its mode. DFT relaxations from its two sides gave the structures before and after it. Those could stop at 0.05 eV/Å, so either may be a shelf and no true minimum.", "top_above_the_reactants_eV": {"rev-vdW-DF2": 1.27, "r²SCAN+rVV10": 1.3, "optB88-vdW": 1.19, "RPBE": 1.3, "range": "0.11 eV, 9% of their mean size (0.11 eV without RPBE)"}, "reaction_energy_eV": {"rev-vdW-DF2": 0.52, "r²SCAN+rVV10": 0.66, "optB88-vdW": 0.52, "RPBE": 0.45, "range": "0.21 eV, 39% of their mean size (0.14 eV without RPBE)", "signs": "agree"}, "rates": {"about": "By transition-state theory, at kT/h over the highest in free energy of the top and the two sides, with no tunnelling, diffusion or count of equivalent paths. Where two fragments meet, a constant is per site, and is to be multiplied by both coverages. The adsorbate's atoms vibrate harmonically on a rigid slab, with imaginary modes and those under 50 cm⁻¹ raised to that, which understates the entropy of what is loosely bound.", "°C": [200, 300, 400], "forward": {"rev-vdW-DF2_zero_point_change_to_the_top_eV": -0.02, "rev-vdW-DF2_prefactor_over_the_top_at_300_°C_per_s": "4.1e+12", "log10_rate_constant_per_s": {"rev-vdW-DF2": [-0.7, 1.6, 3.3], "r²SCAN+rVV10": [-1.0, 1.4, 3.1], "optB88-vdW": [0.2, 2.4, 3.9], "RPBE": [-1.0, 1.4, 3.1], "range": [1.2, 1.0, 0.8], "range_without_RPBE": [1.2, 1.0, 0.8]}}, "backward": {"rev-vdW-DF2_zero_point_change_to_the_top_eV": -0.02, "rev-vdW-DF2_prefactor_over_the_top_at_300_°C_per_s": "2.6e+12", "log10_rate_constant_per_s": {"rev-vdW-DF2": [4.6, 6.0, 7.0], "r²SCAN+rVV10": [5.9, 7.0, 7.9], "optB88-vdW": [5.5, 6.7, 7.6], "RPBE": [3.6, 5.2, 6.3], "range": [2.3, 1.8, 1.6], "range_without_RPBE": [1.3, 1.0, 0.9]}}}, "in_rev-vdW-DF2": {"apart": {"Mo(NH)Br*": "Mo to 4 Mo; Br to 1 Mo; N to 1 Mo", "MoBr*": "Mo to 5 Mo", "NH*": "N to 4 Mo"}, "along_the_path": {"before": {"eV_against_the_top_on_the_structures_mesh": -0.26, "parting_Mo1–N3_Å": 2.06, "bonded": "Mo to 3 Mo and 1 N; Br to 1 Mo; N to 2 Mo"}, "top": {"eV_against_the_top_on_the_structures_mesh": 0.0, "parting_Mo1–N3_Å": 2.52, "bonded": "Mo to 3 Mo and 1 N; Br to 1 Mo; N to 3 Mo"}, "after": {"eV_against_the_top_on_the_structures_mesh": -0.41, "parting_Mo1–N3_Å": 3.16, "bonded": "Mo to 3 Mo and 1 N; Br to 1 Mo; N to 4 Mo"}}, "at_the_top": {"bonds_to_the_slab_Å": {"Mo1–N(s)": [1.96], "Mo1–Mo(s)": [2.26, 2.8, 2.82], "Br2–Mo(s)": [2.78], "N3–Mo(s)": [2.24, 2.25, 2.31]}, "own_bonds_Å": {"Mo1–Br2": 2.68, "Mo1–N3": 2.52, "N3–H4": 1.04}, "bader_charge_e": -0.78, "bader_charges_e": {"Mo1": 0.76, "Br2": -0.58, "N3": -1.28, "H4": 0.33}, "work_function_eV": {"clean": 4.15, "with_it": 4.18}, "d_band_centre_of_the_bonded_atoms_when_clean_eV": -0.32, "largest_move_of_a_slab_atom_Å": 1.01, "wavenumbers_cm-1": "121i 48 91 125 175 189 250 272 379 647 819 3230", "structure_Å": "Mo1 0.00 0.00 1.44; Br2 -2.51 0.28 2.33; N3 1.10 2.22 1.02; H4 1.38 2.49 1.98; Mo(s) -0.64 0.67 -0.62; N(s) 1.34 -1.29 0.82; Mo(s) 2.23 0.67 -0.16; Mo(s) -0.41 -2.24 -0.19; Mo(s) -3.55 0.59 -0.23; Mo(s) 2.40 3.52 -0.26; Mo(s) -0.32 3.54 -0.25"}}, "notes_on_the_results": {"doubts": ["The top moves an atom of the slab by 1.01 Å, so it doesn't simply lie on the face as that was cut."]}, "run_times": ["a search for a fragment's poses with the learned potential PET-MAD (112 atoms): 797 s on 16 vCPUs (Intel Xeon).", "a search for a step's saddles with the learned potential PET-MAD (112 atoms): 1,104 s on 16 vCPUs (AMD EPYC).", "rev-vdW-DF2 search for a saddle and its ends in our DFT code, with the learned potential PET-MAD choosing the steps (112 atoms): 842 s on 16 vCPUs (AMD EPYC).", "rev-vdW-DF2 relaxation of a slab in our DFT code (108 atoms): 56 s on 16 vCPUs (AMD EPYC).", "rev-vdW-DF2 single point on a slab in our DFT code, with a search for lower electronic states, 3 runs (108 to 112 atoms): 31 to 1,487 s each on 16 vCPUs (AMD EPYC, Intel Xeon).", "r²SCAN+rVV10 single point on a slab in our DFT code, with a search for lower electronic states, 2 runs (108 to 112 atoms): 227 to 290 s each on 16 vCPUs (AMD EPYC).", "optB88-vdW single point on a slab in our DFT code, with a search for lower electronic states, 2 runs (108 to 112 atoms): 95 to 136 s each on 16 vCPUs (AMD EPYC, Intel Xeon).", "RPBE single point on a slab in our DFT code, with a search for lower electronic states, 2 runs (108 to 112 atoms): 67 to 122 s each on 16 vCPUs (AMD EPYC, Intel Xeon).", "searches for saddles and their ends with a learned potential, and not DFT (112 atoms): 25 s on one shared H100.", "rev-vdW-DF2 force constants of an adsorbate by finite differences in our DFT code (112 atoms): 711 s on 16 vCPUs (AMD EPYC)."]}